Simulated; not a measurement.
{"formula": "NbCoGa5", "space_group": "P4/mmm", "property": "electric field gradients and quadrupole couplings", "method": {"name": "r²SCAN", "program": "dft", "known_error": "In our tests on 74 crystals, 83 quadrupole couplings of various elements lay typically 10% from the measured ones, and within 25% four times in five, though small ones can be far off."}, "notes": ["The gradients are for atoms at rest. Vzz is the tensor's principal value of largest size. A coupling is the size of eQVzz/h, for the isotope's tabulated quadrupole moment Q (Stone, IAEA, INDC(NDS)-0833, 2021). A site's number counts its element's sites in the structure's order.", "The remaining notes are on the crystal's structure and ground state.", "r²SCAN puts the magnetic metals Cr, Fe and Co too low in energy beside many of their compounds, so one that has been made can seem unstable, most of all where that element is among its competing phases."], "caution": "Some of these results are doubtful; see the notes after them.", "values": {"sites": {"Nb": {"Vzz_1e21_V_per_m2": -4.82, "asymmetry": 0.0, "isotope": "93Nb", "quadrupole_coupling_size_MHz": 37.3, "highest_NQR_line_MHz": 6.22}, "Co": {"Vzz_1e21_V_per_m2": 1.26, "asymmetry": 0.0, "isotope": "59Co", "quadrupole_coupling_size_MHz": 12.8, "highest_NQR_line_MHz": 2.75}, "Ga1": {"Vzz_1e21_V_per_m2": 4.18, "asymmetry": 0.0, "Vzz_axis": "along c", "isotope": "69Ga", "quadrupole_coupling_size_MHz": 17.3, "highest_NQR_line_MHz": 8.65}, "Ga2": {"Vzz_1e21_V_per_m2": 11.9, "asymmetry": 0.51, "Vzz_axis": "at right angles to c", "isotope": "69Ga", "quadrupole_coupling_size_MHz": 49.0, "highest_NQR_line_MHz": 25.6}}}, "structure": {"cell": {"a": 4.067, "c": 6.417}, "sites": [["Nb", "1a", 0, 0, 0], ["Co", "1b", 0, 0, 0.5], ["Ga", "1c", 0.5, 0.5, 0], ["Ga", "4i", 0, 0.5, 0.2999]], "relaxed_in": "r²SCAN", "starting_structure": "a calculated one from the Alexandria database"}, "ground_state": {"method": "r²SCAN", "program": "dft", "energy_above_hull_meV_per_atom": 76, "magnetic_order": "none"}, "notes_on_the_results": {"notes": ["At Ga1, a coarser mesh of k-points changes the gradient by 5%.", "By Löwdin's projections, Ga1's p orbital along the axis of Vzz holds 0.67 electrons, and the two across it 0.74 each on average; Ga2's p orbital along the axis of Vzz holds 0.57 electrons, and the two across it 0.78 each on average. These counts move charge from anions to cations, so they compare only between sites with like neighbours, and to about 0.03 electron. In our tests such counts followed large changes of a gradient, but not always those of about 10%.", "At Nb and Co, a coarser mesh of k-points may change the gradient by up to a quarter, or by 0.04 × 10²¹ V/m² where it is small."]}, "run_times": {"this_property": ["r²SCAN single point with electric field gradients (7 atoms, 3,528 k-points): 12 s on 16 vCPUs (AMD EPYC).", "r²SCAN single point with electric field gradients (7 atoms, 1,694 k-points): 21 s on 4 vCPUs (AMD EPYC).", "r²SCAN single point (7 atoms, 810 k-points): 11 s on 4 vCPUs (AMD EPYC).", "Together these used 5.3 vCPU-minutes."]}}